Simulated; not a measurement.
{"formula": "YAuGa", "space_group": "P6_3/mmc", "property": "Mössbauer parameters", "of": {"nucleus": "197Au"}, "method": {"name": "r²SCAN", "program": "dft", "known_error": "Those of linear gold(I) were 11 to 38% too small, and those of square-planar gold(III) up to 1.9 mm/s off, most of all where the measured one is near zero."}, "notes": ["Spin–orbit coupling is left out, which can move the gradients at and beside Au. In our tests it moved some heavy elements' by next to nothing, and Bi's in Bi₂Se₃ by over half.", "The line was fitted to shifts from −1.47 to +2.45 mm/s, so one outside that range may be further off."], "caution": "The crystal's structure or ground state is in some doubt; see the notes after the results.", "structure": {"cell": {"a": 4.486, "c": 7.164}, "sites": [["Y", "2a", 0, 0, 0], ["Au", "2c", "1/3", "2/3", 0.25], ["Ga", "2d", "1/3", "2/3", 0.75]], "relaxed_in": "r²SCAN", "starting_structure": "a calculated one from the Alexandria database"}, "values": {"sites": {"Au": {"isomer_shift_mm_per_s": null, "quadrupole_splitting_mm_per_s": 3.54, "Vzz_1e21_V_per_m2": 33.4, "asymmetry": 0, "Vzz_axis": "along c"}}}, "ground_state": {"method": "r²SCAN", "program": "dft", "energy_above_hull_meV_per_atom": 36, "magnetic_order": "none"}, "notes_on_the_results": {"notes": ["The parameters are for atoms at rest. Velocities are for the γ ray of 77.3 keV. The splitting has the sign of eQVzz, for the ground level's tabulated quadrupole moment Q of +547 mb (Stone, IAEA, INDC(NDS)-0833, 2021).", "At Au the isomer shift comes out as +4.52 mm/s.", "By Löwdin's projections in the DFT code, Au's d orbitals hold 9.53 electrons, and dxy + dx²−y² − (dxz + dyz)/2 − dz² is −0.06, with z along the axis of Vzz. These counts move charge from anions to cations, so they compare only between sites with like neighbours, and to about 0.03 electron. A positive imbalance makes Vzz more positive, but uneven p orbitals, which aren't counted, often outweigh it.", "The isomer shift is against a source in Pt, from the density at the nucleus by a straight line that is fitted to the measured shifts of 12 sites. It misses those by nearly a fifth of their range, so the shift isn't given as a value.", "The remaining notes are on the crystal's structure and ground state.", "The crystal lies 36 meV per atom above another structure of this formula, one built by analogy with a form of CeAgGa, in space group Imm2."]}, "run_times": {"this_property": ["r²SCAN single point with electric field gradients (6 atoms, 3,888 k-points): 72 s on 4 vCPUs (Intel Xeon).", "r²SCAN single point with electric field gradients on a coarser k-mesh as a check (6 atoms, 1,764 k-points): 10 s on 4 vCPUs (Intel Xeon).", "r²SCAN single point (6 atoms, 847 k-points): 10 s on 4 vCPUs (AMD EPYC).", "Together these used 6.1 vCPU-minutes."]}}